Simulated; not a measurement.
{"compound": "Sc(C12H19N2)3", "formula": "C36H57N6Sc", "g_per_mol": 618.8, "ligands_with_charges_guessed_from_their_bond_lengths": {"C12H19N2": "CC(C)N=C(C#CC1CC1)[N-]C(C)C, bound by 2 N in the start"}, "crystal": "This packing is hypothetical. The start is the measured structure of Ho(C12H19N2)3 (at 153 K, Sroor et al., 2015, doi:10.1039/C5NJ00555H; COD 7054823), with its Ho replaced by Sc. A real crystal of the compound, if there is one, may pack or join in another way, which would probably make it less volatile. Some of its sites were disordered, and only one of each was kept. As it's used here, it's in P-1 and is made of molecules, with 2 C36H57N6Sc in a primitive cell.", "method": "Plane-wave PAW DFT in VASP 6.6.1, at 520 eV, without spin–orbit coupling. rev-vdW-DF2 relaxed the crystal, with its cell and in its starting symmetry unless a mode at Γ proved clearly unstable, and the free molecule. r²SCAN-D4, r²SCAN+rVV10 and, in all but the dearest crystals, PBE0-D4 are single points on those structures. The compound is taken to stay this crystal and to evaporate whole: melting, other crystal forms, the loss of a ligand and decomposition weren't calculated, so a value doesn't show that it can be sublimed. Each molecule is in a cube that keeps it over 9 Å from its images, with a dipole correction. The crystal's k-mesh is 2×2×1 for its energies, in a primitive cell of 9.6×12.6×17.0 Å, and repeats over at least 10.5 Å for its relaxation. PBE0's exact exchange is cut off at 7 Å in both phases. No larger or smaller molecule was tried in the vapour. Its vibrations weren't calculated, so it has no vapour pressure, and the crystal's stability is untested.", "known_errors": ["In a check against measurements, rev-vdW-DF2 met our marks for enthalpies and temperatures, but missed our mark for changes between like compounds. They're mostly halides, carbonyls, cyclopentadienyls and β-diketonates, with no amide or alkoxide. Some vibrations, single points and gases' shapes were redone after its first scores.", "On 69 measured crystals the enthalpy's mean error was 13% in rev-vdW-DF2, 13% in r²SCAN-D4, 19% in r²SCAN+rVV10 and 11% in PBE0-D4, with biases of +8%, +3%, +17% and +3%. Part of that is the measurements', as two of one compound differ by 13% on average, in the 39 that have several. In rev-vdW-DF2 the change between 92 like pairs was off by 14 kJ/mol (81% of its mean size), with the right sign in 40 of the 53 changes of 10 kJ/mol or more.", "On 29, the kelvins at which a measured pressure is reached were off by 8%, 12%, 8% and 12%, in that order of methods, and the pressures by a mean 1.0, 1.6, 1.0 and 1.7 powers of ten. For the 16 metal-organics, hypothetical packings included, log10 of the calculated pressure over the measured one averaged +1.2, +1.9, +0.1 and +2.4, and 9 M(acac)3's entropies of sublimation were 12 to 20% too high, which r²SCAN+rVV10's high enthalpies offset.", "Hypothetical packings were off by 24% in 25 enthalpies and 15% in 6 temperatures, in rev-vdW-DF2. The worst temperature, ZrBr4's, was off by -44%.", "A second DFT program, our DFT code, repeated 44 early crystals' static energies on the same structures. It differed by a mean 1.5% in r²SCAN+rVV10, but was always lower in rev-vdW-DF2: by 4 to 7% for compounds with carbon, and by up to 18% for halides.", "In small crystals, 680 eV (six tested) or finer grids (five) moved the static energies by 0.6% at most. Another 3 Å on the least vacuum and the mesh's least repeat (eleven) moved them by up to 0.3%, or 2% in SbI3. A larger cell for the vibrations moved six crystals' entropies by up to 1.6%, and their lowest optical modes by up to 7%, but in 39 whose first cell had forces of over 0.04 eV/Å it moved the entropy by up to 6%, and in 17 of those a low mode by 10 to 58%. ", "For a random 30 early molecules of over 35 atoms, a longer search of the gas's shapes, from another seed, gained at most 0.6 kJ/mol (0.3% of the static energy). "], "spin": {"net_unpaired_electrons": "0", "about": "No other spin of the crystal's own molecule was calculated."}, "sublimation": [{"change": "Sc(C12H19N2)3, crystal → Sc(C12H19N2)3, gas", "static_energy_kJ_per_mol": {"rev-vdW-DF2": 197.5, "r²SCAN-D4": 171.1, "r²SCAN+rVV10": 203.4, "PBE0-D4": 158.7, "range": "44.7 kJ/mol, 24% of their mean size"}, "enthalpy_at_298_K_kJ_per_mol_guessed_as_2RT_less": {"rev-vdW-DF2": 192.6, "r²SCAN-D4": 166.2, "r²SCAN+rVV10": 198.4, "PBE0-D4": 153.8, "range": "44.6 kJ/mol, 25% of their mean size"}}], "parts_of_the_first_static_energy_kJ_per_mol": {"parting_the_rigid_molecules_in_rev-vdW-DF2": 222.8, "their_relaxing_in_the_gas_in_rev-vdW-DF2": -25.3, "the_D4_term_of_r²SCAN-D4": 128.3, "the_D4_term_of_PBE0-D4": 205.3}, "in_rev-vdW-DF2": {"mean_bonds_Å": {"relaxed_crystal": {"Sc–N": 2.226}, "gas": {"Sc–N": 2.214}}, "crystal": {"density_g_per_cm3": 1.145, "short_contacts_between_molecules_Å": {"C···H": 2.64, "H···H": 2.11, "C···C": 3.43}, "space_group": "P-1", "hall_symbol": "-P 1", "cell_Å_and_degrees": [9.629, 12.581, 16.973, 101.83, 105.234, 107.83], "fractional_sites": "Sc 0.5364 0.8210 0.7169; N 0.7143 0.9712 0.7038; N 0.7133 0.9627 0.8360; N 0.3386 0.8773 0.6884; N 0.3677 0.7517 0.5827; N 0.6523 0.6956 0.7245; N 0.4350 0.6650 0.7599; C 0.0399 0.2138 0.8563; C 0.0320 0.8071 0.4903; C 0.6218 0.4619 0.8044; C 0.9242 0.1232 0.8277; C 0.1435 0.8073 0.5449; C 0.5766 0.5349 0.7816; C 0.6356 0.0786 0.6072; C 0.7837 0.9521 0.5735; C 0.7409 0.1043 0.9695; C 0.7340 0.9012 0.9644; C 0.2679 0.9570 0.8087; C 0.3680 0.0838 0.7234; C 0.2259 0.5407 0.5075; C 0.4363 0.6600 0.4637; C 0.9155 0.7352 0.8220; C 0.8655 0.7413 0.6704; C 0.3327 0.6569 0.8783; C 0.1533 0.5778 0.7233; C 0.2725 0.3839 0.9776; C 0.3362 0.3302 0.9153; C 0.8717 0.7349 0.3314; C 0.7594 0.6967 0.3762; C 0.8052 0.3590 0.7885; C 0.8663 0.4341 0.8803; C 0.1689 0.3234 0.8836; C 0.9067 0.8074 0.4233; C 0.6907 0.3833 0.8302; C 0.7599 0.0327 0.6450; C 0.7843 0.0037 0.9295; C 0.2723 0.9594 0.7198; C 0.3065 0.6614 0.4993; C 0.7989 0.6820 0.7294; C 0.3123 0.5964 0.7855; C 0.7833 0.0190 0.7892; C 0.2828 0.8116 0.6054; C 0.5521 0.6312 0.7551; H 0.6657 0.1224 0.5606; H 0.6238 0.1417 0.6579; H 0.5218 0.0051 0.5743; H 0.8887 0.9335 0.5980; H 0.7955 0.9933 0.5230; H 0.6832 0.8679 0.5446; H 0.7771 0.1786 0.9445; H 0.6139 0.0737 0.9545; H 0.7981 0.1364 0.0399; H 0.6076 0.8698 0.9516; H 0.7601 0.8275 0.9333; H 0.7950 0.9283 0.0343; H 0.2030 0.8675 0.8072; H 0.3871 0.9872 0.8551; H 0.2110 0.0146 0.8315; H 0.4911 0.1080 0.7621; H 0.3259 0.1483 0.7532; H 0.3623 0.0890 0.6587; H 0.3120 0.5192 0.5517; H 0.1750 0.4717 0.4448; H 0.1324 0.5409 0.5333; H 0.4859 0.7423 0.4499; H 0.3915 0.5867 0.4036; H 0.5304 0.6485 0.5103; H 0.9447 0.8308 0.8442; H 0.8670 0.6962 0.8661; H 0.0237 0.7201 0.8260; H 0.7813 0.7064 0.6042; H 0.9729 0.7285 0.6688; H 0.8924 0.8363 0.6933; H 0.4439 0.6648 0.9233; H 0.2370 0.6067 0.8967; H 0.3321 0.7458 0.8853; H 0.1497 0.6633 0.7195; H 0.0588 0.5344 0.7451; H 0.1316 0.5237 0.6583; H 0.3116 0.4794 0.0003; H 0.2458 0.3396 0.0238; H 0.3519 0.2487 0.9187; H 0.4182 0.3883 0.8940; H 0.8413 0.7744 0.2813; H 0.9452 0.6854 0.3232; H 0.7539 0.6201 0.3977; H 0.6498 0.7095 0.3571; H 0.8046 0.2704 0.7756; H 0.8217 0.4012 0.7397; H 0.9271 0.5287 0.8959; H 0.9059 0.3959 0.9299; H 0.1500 0.3820 0.8460; H 0.8899 0.8906 0.4310; H 0.6198 0.3108 0.8465; H 0.8711 0.1088 0.6808; H 0.9130 0.0375 0.9480; H 0.1515 0.9332 0.6756; H 0.2188 0.6804 0.4534; H 0.7776 0.5870 0.7075; H 0.3192 0.5091 0.7820"}, "gas": {"Sc(C12H19N2)3": {"search": "The learned potential OrbMol-v2 relaxed 40 shaken starts, with any groups turned, and no other isomer tried. DFT relaxed the shape that it has in the crystal's start, and the potential's lowest. The second ended lower, by 1.1 kJ/mol.", "ligand_atoms_at_bonding_distance": "Sc has 6 N", "dipole_D": 1.46, "structure_Å": "Sc -0.144 -0.028 0.177; N 0.367 0.261 -1.970; N 0.123 2.038 -0.578; N -2.325 -0.253 -0.112; N -0.959 -2.060 -0.038; N 1.836 -0.121 1.177; N -0.072 0.047 2.387; C 1.466 3.224 -3.630; C -4.018 -3.090 -1.479; C 2.699 -0.080 4.625; C 1.014 2.457 -2.799; C -3.192 -2.371 -0.946; C 2.034 -0.067 3.604; C -0.333 -1.491 -3.521; C 2.099 -0.828 -3.356; C -0.810 4.323 -0.717; C 0.471 3.537 1.308; C -3.845 1.541 0.502; C -3.339 1.065 -1.928; C -1.275 -4.275 0.999; C 0.841 -3.677 -0.224; C 3.632 1.022 -0.023; C 3.842 -1.420 0.592; C -1.416 1.382 3.951; C -1.978 -1.033 3.465; C 1.377 5.561 -4.637; C 2.753 5.375 -4.077; C -4.452 -5.073 -3.015; C -5.002 -5.431 -1.669; C 4.725 -1.016 5.856; C 4.923 0.464 5.744; C 1.979 4.158 -4.578; C -4.961 -3.965 -2.095; C 3.505 -0.100 5.802; C 0.646 -0.342 -3.268; C 0.334 3.433 -0.210; C -3.525 0.459 -0.531; C -0.672 -3.481 -0.169; C 3.280 -0.056 1.008; C -0.854 -0.004 3.615; C 0.492 1.583 -1.786; C -2.168 -1.561 -0.350; C 1.263 -0.048 2.391; H -0.214 -2.275 -2.758; H -0.157 -1.939 -4.512; H -1.374 -1.135 -3.478; H 2.800 0.010 -3.224; H 2.298 -1.296 -4.334; H 2.300 -1.572 -2.569; H -0.923 4.235 -1.808; H -1.761 4.025 -0.247; H -0.620 5.381 -0.470; H -0.451 3.188 1.798; H 1.302 2.912 1.672; H 0.653 4.579 1.614; H -4.036 1.095 1.490; H -2.993 2.233 0.597; H -4.732 2.121 0.202; H -2.480 1.754 -1.929; H -4.239 1.621 -2.238; H -3.147 0.275 -2.671; H -0.817 -3.952 1.948; H -1.091 -5.355 0.873; H -2.361 -4.114 1.067; H 1.279 -3.146 -1.083; H 1.097 -4.745 -0.308; H 1.306 -3.277 0.692; H 3.168 0.788 -0.994; H 3.265 2.008 0.300; H 4.723 1.084 -0.167; H 3.608 -2.184 1.350; H 4.936 -1.373 0.469; H 3.400 -1.740 -0.364; H -0.602 2.110 4.091; H -2.015 1.347 4.876; H -2.063 1.739 3.133; H -2.622 -0.770 2.610; H -2.597 -1.071 4.376; H -1.565 -2.036 3.279; H 1.270 6.007 -5.626; H 0.563 5.768 -3.942; H 2.884 5.456 -2.998; H 3.608 5.690 -4.675; H -5.053 -5.288 -3.899; H -3.374 -5.125 -3.161; H -4.301 -5.730 -0.890; H -5.986 -5.897 -1.612; H 4.932 -1.500 6.811; H 4.912 -1.628 4.974; H 5.246 0.868 4.784; H 5.267 1.015 6.619; H 2.310 3.738 -5.531; H -5.919 -3.517 -2.369; H 2.971 0.044 6.745; H 0.496 0.420 -4.059; H 1.276 3.794 -0.672; H -4.375 -0.252 -0.572; H -1.115 -3.870 -1.111; H 3.747 0.225 1.973; H -0.200 -0.320 4.451"}}}, "run_times": ["r²SCAN single point on a molecule, to choose its spin, in VASP (100 atoms): 435 s on 32 vCPUs (AMD EPYC).", "rev-vdW-DF2 relaxation of a crystal and its cell in VASP (200 atoms): 5,356 s on 16 vCPUs (AMD EPYC).", "single points on a crystal, up to r²SCAN+rVV10, in VASP (200 atoms): 1,221 s on 16 vCPUs (AMD EPYC).", "single points on a crystal, up to PBE0, in VASP (200 atoms): 4,769 s on 32 vCPUs (AMD EPYC).", "rev-vdW-DF2 single point on a molecule in its crystal's shape, in VASP (100 atoms): 452 s on 32 vCPUs (AMD EPYC).", "a search of a molecule's shapes, with the learned potential OrbMol-v2 (100 atoms): 851 s on 8 vCPUs (AMD EPYC).", "rev-vdW-DF2 relaxation of a molecule in VASP, 2 runs (100 atoms): 2,188 to 5,327 s each on 32 vCPUs (AMD EPYC).", "single points on a molecule, up to r²SCAN+rVV10, in VASP (100 atoms): 1,279 s on 32 vCPUs (AMD EPYC).", "single points on a molecule, up to PBE0, in VASP (100 atoms): 1,157 s on 32 vCPUs (AMD EPYC)."]}